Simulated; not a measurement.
{"formula": "TaWMoMn", "space_group": "F-43m", "property": "orbital make-up of the electronic states", "method": {"name": "r²SCAN, with Löwdin's projections of the states", "program": "our DFT code", "known_error": "In our tests on 61 crystals, our DFT code and VASP agreed within 0.05 eV on a centre and 1 point on a share nine times in ten, but another choice of orbitals often changes a share by 10 to 60% of itself, and typically moves a centre by 0.1 eV, or by 0.3 for an early metal's d and 0.7 for a metal's p."}, "notes": ["Our DFT code projects the states on free atoms' orbitals, made orthogonal by Löwdin's method, and our own script averages over energy, so counts and shares are approximate.", "A shell's centre is the mean energy of the middle 80% of its filled states, over all its element's atoms, and its marks are the means around their 10% and 90% points. Its count includes its share of the bonds, so a formally empty shell has one too.", "Energies are from the Fermi level, and states are counted down to −12 eV, or −17 for Ta 5d, W 5d and Mo 4d. A shell may have gaps between its marks, so its centre is a mean and needn't be a level. Weight in a distant band can pull a mark far out, and the centre too.", "Densities of states are of both spins, and are converged to about 5%, except beside narrow peaks and in dips. Those at the Fermi level are averaged over about 0.1 eV, so beside a steep edge they take in its tail.", "The rest of the states lies in shells that aren't named, such as most elements' outer s, or in no orbital, as between the atoms. Most metals' empty p shells aren't projected on, so their neighbours' counts and shares take in part of that weight.", "These states are calculated without spin–orbit coupling, which would split Ta 5d and W 5d."], "values": {"filled_shells": {"Ta 5d": {"electrons_per_atom": 3.9, "centre_eV": -2.89, "lower_mark_eV": -5.0, "upper_mark_eV": -1.2}, "W 5d": {"electrons_per_atom": 4.8, "centre_eV": -3.06, "lower_mark_eV": -4.9, "upper_mark_eV": -1.4}, "Mo 4d": {"electrons_per_atom": 5.4, "centre_eV": -2.86, "lower_mark_eV": -5.0, "upper_mark_eV": -1.0}, "Mn 3d": {"electrons_per_atom": 5.9, "centre_eV": -1.99, "lower_mark_eV": -3.9, "upper_mark_eV": -0.7}}, "states_at_the_fermi_level_per_eV_per_atom": 0.31, "mean_states_per_eV_per_atom_in_ranges_from_the_fermi_level": {"−1.5 to 0 eV": 0.81, "−0.3 to 0 eV": 0.23, "0 to 0.3 eV": 0.37, "0 to 1.5 eV": 1.04}, "shares_at_the_fermi_level_percent": {"Mn 3d": 24, "Mo 4d": 22, "Ta 5d": 16, "W 5d": 16, "the rest": 23}, "states_at_the_fermi_level_per_eV_per_atom_of_its_element": {"Ta 5d": 0.2, "W 5d": 0.19, "Mo 4d": 0.27, "Mn 3d": 0.3}}, "structure": {"cell": {"a": 6.206}, "sites": [["Ta", "4a", 0, 0, 0], ["W", "4b", 0.5, 0.5, 0.5], ["Mo", "4c", 0.25, 0.25, 0.25], ["Mn", "4d", 0.75, 0.75, 0.75]], "relaxed_in": "r²SCAN", "starting_structure": "a calculated one from the Alexandria database"}, "ground_state": {"method": "r²SCAN", "program": "our DFT code", "energy_above_hull_meV_per_atom": 129, "magnetic_order": "none"}, "notes_on_the_results": {"notes": ["Within 1.5 eV of the Fermi level the density of states, per eV and atom and averaged over about 0.1 eV, is highest (2.33) at +1.15 eV. It stays above half of that from +0.83 to +1.33 eV. Within 1.5 eV of the Fermi level it is lowest (0.18) at −0.15 eV.", "The remaining notes are on the crystal's structure and ground state.", "Spin–orbit coupling takes the ground state's density of states at the Fermi level from 0.31 to 0.16 per eV per atom."]}, "run_times": {"this_property": ["Our DFT code, r²SCAN single point with density of states (4 atoms, 10×10×10 k-mesh, 18×18×18 k-mesh for the density of states): 38 s on 4 vCPUs (Intel Xeon)."]}}